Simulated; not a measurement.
{"formula": "PbVO3", "space_group": "P4mm", "property": "dielectric response", "method": {"name": "r²SCAN+U (U = 1 eV on V) finite displacements for the vibrations and the Born charges, by forces and Berry phases, and HSE06 perturbation theory for the electronic permittivity, at 0 K, in its magnetic order", "program": "dft", "known_error": "In our tests of this method on magnetic insulators in which HSE06 gave a value, most of them with a U, the electronic permittivity was typically 5% from the measured one (12 crystals, whose mean errors reached 10%), and the static one typically 7% (15, many measured at room temperature, whose mean errors reached 21%)."}, "notes": ["r²SCAN can greatly overstate the polar distortion of a salt of Pb or Bi, and the frequencies and the static permittivity may then be well off.", "The indices and the reflectance, at normal incidence, hold well below the gap and above the vibrations, and the polarisability is by Clausius and Mossotti's relation. A single permittivity is a mean over directions, and the single index and the reflectance follow from the mean electronic permittivity. The principal indices are listed lowest first, and the birefringence is their spread.", "Tensors have x along a and y in the plane of a and b, and a Born tensor is that of the atom at its site's listed position, with a row for each direction of the field. An element's sites are numbered in the structure's order.", "The listed frequencies are harmonic, at Γ and transverse, with each degenerate set given once. Stability away from Γ wasn't calculated.", "The static permittivity is for a cell that keeps its shape, so it leaves out any part from a piezoelectric strain.", "The values leave out spin–orbit coupling.", "The remaining notes are on the crystal's structure and ground state.", "The measured crystal that matches it was made under high pressure, and may be only metastable at normal pressure.", "r²SCAN+U can choose the wrong magnetic order, or give one to a crystal that really has none.", "A U can give moments to a compound with one d electron that really has none, as it does the metal SrVO₃, and VO₂, whose ions really pair."], "caution": "Some of these results are doubtful; see the notes after them.", "structure": {"cell": {"a": 3.79, "c": 4.771}, "sites": [["Pb", "1a", 0, 0, 0], ["V", "1b", 0.5, 0.5, 0.4317], ["O", "1b", 0.5, 0.5, 0.7766], ["O", "2c", 0.5, 0, 0.3068]], "relaxed_in": "r²SCAN+U (U = 1 eV on V)", "starting_structure": "a measured one from the Crystallography Open Database"}, "values": {"static_permittivity": 15.7, "electronic_permittivity": 5.15, "ionic_permittivity": 10.6, "refractive_index": 2.27, "principal_refractive_indices": [2.261, 2.261, 2.289], "birefringence": 0.028, "reflectance_below_the_gap": 0.151, "electronic_polarisability_Å3_per_formula_unit": 9.5, "static_permittivity_tensor": [[18.1, 0, 0], [0, 18.1, 0], [0, 0, 10.9]], "electronic_permittivity_tensor": [[5.11, 0, 0], [0, 5.11, 0], [0, 0, 5.24]], "born_charges_e": [{"site": "Pb", "mean": 3.31, "tensor": [[3.32, 0, 0], [0, 3.32, 0], [0, 0, 3.29]]}, {"site": "V", "mean": 4.19, "tensor": [[4.19, 0, 0], [0, 4.19, 0], [0, 0, 4.2]]}, {"site": "O1", "mean": -2.2, "tensor": [[-1.44, 0, 0], [0, -1.44, 0], [0, 0, -3.71]]}, {"site": "O2", "mean": -2.65, "tensor": [[-2.28, 0, 0], [0, -3.79, 0], [0, 0, -1.89]]}], "infrared_active_frequencies_cm-1": [131, 191, 259, 372, 440, 495, 890], "permittivity_that_each_adds": [3.64, 0.97, 0.17, 4.01, 0.58, 0.85, 0.33], "other_optical_frequencies_cm-1": [323], "highest_polar_longitudinal_frequency_cm-1": 979}, "measured": ["The measured highest Raman-active phonon that isn't an LO mode is 874 cm⁻¹, at room temperature, by polarised Raman spectroscopy, on a single crystal (Bouvier et al., Journal of Physics and Chemistry of Solids, 2022).", "A measured frequency includes anharmonicity, which a harmonic one leaves out, and a mode that the measurement doesn't see can lie higher.", "Measured: highest zone-centre phonon 876 cm⁻¹ (powder, unpolarized Raman)."], "ground_state": {"method": "r²SCAN+U", "program": "dft", "energy_above_hull_meV_per_atom": 15, "magnetic_order": "antiferromagnetic"}, "notes_on_the_results": {"notes": ["Perturbation theory here doesn't take r²SCAN with spin, so the electronic permittivity is HSE06's, on the same structure. The field's k-mesh was a little too coarse. So HSE06's response is corrected by half of the change that PBEsol+U shows from that mesh to a converged one, since HSE06's electronic permittivity changed by about that share in our tests. Uncorrected, the mean electronic permittivity is 5.09.", "Of the 10.6 that the ions add to the mean permittivity, 4.01 comes from the vibration at 372 cm⁻¹ (kinetic energy 69% O and 31% V), 3.64 from that at 131 cm⁻¹ (34% V, 34% O and 32% Pb) and 0.97 from that at 191 cm⁻¹ (39% V, 32% Pb and 30% O). The polar vibrations' mean frequency, weighted by what each adds and taken over inverse squares, is 195 cm⁻¹.", "The lowest optical vibration's kinetic energy is 34% V, 34% O and 32% Pb, and the highest one's 75% O and 25% V.", "For comparison, the crystal was relaxed again and calculated wholly in PBEsol, with a U of 2.4 eV on V. Its volume there is 1.9% smaller. Its gap on the k-mesh is then 1.56 eV. That gives a mean electronic permittivity of 6.24 and a static one of 17.1, with the lowest vibration at 129 cm⁻¹. That relaxation, and any run in PBEsol with phonons or Berry phases, count in this record's times, but not in its values."]}, "run_times": {"this_property": ["r²SCAN+U finite-difference Γ-point phonons with their ground state (10 atoms, 5×5×5 k-mesh, spin-polarised): 56 s on 16 vCPUs (AMD EPYC).", "r²SCAN+U single point with Berry-phase polarisation, 7 runs (10 atoms, 6×6×6 k-mesh, spin-polarised): 14 to 29 s each on 4 vCPUs (AMD EPYC), summing to 2.5 min.", "r²SCAN+U single point with Berry-phase polarisation, 6 runs (10 atoms, 6×6×6 k-mesh, spin-polarised): 12 to 20 s each on 16 vCPUs (AMD EPYC), summing to 92 s.", "HSE06 single point (10 atoms, 32 k-points, spin-polarised): 59 s on 16 vCPUs (AMD EPYC).", "HSE06 DFPT permittivity and Born charges with their ground state (10 atoms, 32 k-points, spin-polarised): 7.9 min on 16 vCPUs (AMD EPYC).", "PBEsol+U single point, 7 runs (10 atoms, spin-polarised): from 4 s (75 k-points) to 22 s (288 k-points) on 4 vCPUs, summing to 57 s.", "PBEsol+U search for the lowest filling of the orbitals, 3 runs (10 atoms, 16 k-points, spin-polarised, light settings): 2 to 6 s each on 4 vCPUs, summing to 13 s.", "PBEsol+U single point with band energies, 3 runs (10 atoms, 288 k-points, spin-polarised): from 6 s (bands at 23 k-points) to 8 s (bands at 61 k-points) on 16 vCPUs (AMD EPYC), summing to 21 s.", "PBEsol+U single point with band energies (10 atoms, 288 k-points, bands at 22 k-points, spin-polarised): 3 s on one H100 GPU.", "PBEsol+U DFPT permittivity and Born charges with their ground state (10 atoms, 32 k-points, spin-polarised): 48 s on 4 vCPUs (AMD EPYC).", "PBEsol+U DFPT permittivity and Born charges with their ground state (10 atoms, 5×5×5 k-mesh, 6×6×6 k-mesh for the field's response in a reduced basis, 10×10×10 k-mesh for the sum of the electric susceptibility, spin-polarised): 47 s on 16 vCPUs (AMD EPYC).", "PBEsol+U relaxation (10 atoms, 75 k-points, spin-polarised, 8 steps): 4 s on one H100 GPU.", "PBEsol+U relaxation (10 atoms, 288 k-points, spin-polarised, 2 steps): 9 s on 4 vCPUs (AMD EPYC 9R45).", "PBEsol+U DFPT Γ-point phonons, permittivity and Born charges with their ground state (10 atoms, 5×5×5 k-mesh, further k-points of its own for the field's response, spin-polarised): 37 s on 16 vCPUs (AMD EPYC).", "Together these used 3.8 vCPU-hours and 7 s of an H100."]}}